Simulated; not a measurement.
{"formula": "Cu", "space_group": "Fm-3m", "property": "electron–phonon coupling and superconductivity", "method": {"name": "Harmonic phonons and their coupling to the electrons by linear response in r²SCAN, without spin–orbit coupling, and then the isotropic Eliashberg equations, with an assumed μ* of 0.13, the conventional value (arXiv:cond-mat/9604124), which we take at the phonons' root mean square energy", "program": "dft", "known_error": "In our tests on 39 superconductors it gave 0.3 to 5.5 times the measured transition temperature, and typically 1.3 times, on 20 its λ was typically 1.5 times the value inferred from experiment, and a few metals that hardly superconduct, or don't, got transitions of up to 12 K."}, "notes": ["The mesh of phonons stands for a supercell 15 Å wide. The electrons' smearing of 0.4 eV, with which the phonons were calculated, can hide a weak charge-density wave.", "A transition temperature of zero means that none was found down to 0.1 K."], "caution": "The crystal's structure or ground state is in some doubt; see the notes after the results.", "values": {"electron_phonon_coupling_lambda": 0.13, "most_strongly_coupled_share_of_the_zone_that_gives_half_of_lambda_percent": 38, "superconducting_temperature_K": 0.0, "superconducting_temperature_at_other_mu_star_K": {"0.10": 0, "0.16": 0}, "superconducting_temperature_anisotropic_K": 0.0, "sommerfeld_coefficient_with_phonon_enhancement_mJ_per_K2_per_mol_of_formula_units": 0.76, "states_of_both_spins_at_fermi_level_per_eV_per_atom": 0.29, "plasma_energy_eV": 9.3, "root_mean_square_fermi_speed_1e6_m_per_s": 1.15, "coupling_weighted_logarithmic_mean_phonon_energy_meV": 19, "coupling_weighted_root_mean_square_phonon_energy_meV": 21, "lambda_times_mean_square_phonon_energy_meV2": 55, "phonon_energy_below_which_half_of_lambda_lies_meV": 20, "highest_phonon_energy_meV": 32}, "measured": ["The measured resistivity is 1.71 μΩ cm, at 300 K (quoted by De Clercq et al., arXiv:1711.00796, 2017).", "The measured Sommerfeld coefficient is 0.694 mJ/K² per mole of formula units, by heat capacity, on a standard sample (Kudo et al., arXiv:1705.08054, 2017).", "A measured resistivity includes scattering by defects, and in a magnet by spins.", "A measured coefficient includes the enhancement of the electrons' mass by phonons and by spin fluctuations.", "Measured: Sommerfeld coefficient 0.696 mJ/(K²·mol of atoms) (low-temperature calorimetry).", "Measured: Sommerfeld coefficient 0.7 mJ/(K²·mol of atoms) (ac calorimetry).", "Measured: electron–phonon coupling constant 0.13 (average over Fermi surface).", "Measured: electron–phonon coupling constant 0.08 (femtosecond pump-probe reflectivity).", "Measured: plasma energy 8.7 eV (Drude fit with constant interband permittivity).", "Measured: plasma energy 9.3 eV (bulk, Drude parameter).", "Measured: plasma energy 8.76 eV (Drude fit to optical data)."], "structure": {"cell": {"a": 3.577}, "sites": [["Cu", "4a", 0, 0, 0]], "relaxed_in": "r²SCAN", "starting_structure": "a measured one from the Crystallography Open Database"}, "ground_state": {"method": "r²SCAN", "program": "dft", "energy_above_hull_meV_per_atom": 0, "magnetic_order": "none"}, "notes_on_the_results": {"notes": ["With an eighth of the points on the mesh for the Fermi surface, λ comes out within 1%. The full mesh's density of states is within 3% of the converged one. The phonons' own mesh wasn't refined.", "The remaining notes are on the crystal's structure and ground state.", "Learned potentials relaxed some other structures of this formula and put them higher, and DFT didn't calculate them, so one may still be lower."]}, "run_times": {"this_property": ["r²SCAN single point (1 atom, 9×9×9 k-mesh): 1 s on 4 vCPUs (Intel Xeon 6975P-C).", "r²SCAN relaxation, 2 runs (1 atom): 2 s (20×20×20 k-mesh, 3 steps) and 6 s (26×26×26 k-mesh, 2 steps) on 4 vCPUs (Intel Xeon).", "r²SCAN DFPT electron–phonon coupling with its ground state, Boltzmann resistivity and Eliashberg equations (1 atom, 18×18×18 k-mesh, 6×6×6 q-mesh, 46×46×46 fine k- and q-mesh): 10 min on 16 vCPUs (Intel Xeon).", "Together these used 2.7 vCPU-hours."]}}